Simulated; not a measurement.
{"formula": "Y3Se2S2", "space_group": "C2/m", "property": "plasma frequency and Fermi velocity", "method": {"name": "r²SCAN+rVV10", "program": "The DFT code and BoltzTraP2 26.3.1", "known_error": "In our tests on 28 metals, its plasma frequencies missed the measured ones by 13% in the median and were mostly too high, most of all in the magnets Fe and FeSn, at 1.7 and 2.6 times the measured."}, "notes": ["BoltzTraP2 interpolated the bands from 900 irreducible k-points. The sums over the Fermi surface are at 300 K, without spin–orbit coupling. The plasma frequency is Drude's, unscreened. All electrons are taken to have one mean free path λ, which isn't calculated. Correlations that make electrons heavier are left out."], "structure": {"cell": {"a": 13.358, "b": 4.021, "c": 6.905, "beta": 103.58}, "sites": [["Y", "2a", 0, 0, 0], ["Y", "4i", 0.2444, 0, 0.7376], ["Se", "4i", 0.3803, 0, 0.1368], ["S", "4i", 0.1367, 0, 0.3571]], "relaxed_in": "r²SCAN+rVV10", "starting_structure": "a calculated one from the Alexandria database"}, "values": {"plasma_frequency_eV": 3.17, "rms_fermi_velocity_1e5_m_per_s": 5.86, "resistivity_times_mean_free_path_1e-16_ohm_m2": 29.4, "lowest_plasma_frequency_eV": 2.86, "highest_plasma_frequency_eV": 3.64, "resistivity_times_mean_free_path_along_best_axis_1e-16_ohm_m2": 22.4, "resistivity_times_mean_free_path_along_worst_axis_1e-16_ohm_m2": 37.3}, "ground_state": {"method": "r²SCAN+rVV10", "program": "dft", "energy_above_hull_meV_per_atom": 14, "magnetic_order": "none"}, "notes_on_the_results": {"notes": ["The plasma frequency is 3.64 eV along b, 2.96 at 12° from the normal to the bc plane and 2.86 at 12° from c, with a root mean square of 3.17. On their own k-mesh, these sums have 0.29 states per eV and atom at the Fermi level.", "The resistivity times λ is 22.4 × 10⁻¹⁶ Ω m² along b, 32.8 at 6° from a and 37.3 at 6° from the normal to the ab plane, with a harmonic mean of 29.4.", "The remaining notes are on the crystal's structure and ground state.", "Another structure of this formula, one from Alexandria in space group C2/m too but with its atoms arranged differently, lies 12 meV per atom below the crystal."]}, "run_times": {"this_property": ["r²SCAN+rVV10 single point with band energies, 5 runs (7 atoms, 240 k-points): from 9 s (bands at 121 k-points) to 16 s (bands at 900 k-points) on 16 vCPUs (AMD EPYC), summing to 65 s.", "BoltzTraP2, band interpolation and Boltzmann transport, 3 runs (7 atoms, 2 bands): from 3 s (121 irreducible k-points) to 7 s (900 irreducible k-points) on 4 vCPUs (AMD EPYC), summing to 13 s.", "Together these used 18 vCPU-minutes."]}}